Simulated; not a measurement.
{"formula": "Ba2Ca(BO3)2", "space_group": "C2/m", "property": "large polarons", "method": {"name": "r²SCAN, by Fröhlich's model and Feynman's solution of it, from the band masses, the Born charges and the vibrations at Γ", "program": "dft", "known_error": "In our tests on six simple semiconductors and halides, the electrons' coupling lay within 20% of the value that follows from measurements in five (listed by Devreese, arXiv:cond-mat/0004497) and was half of it in CuCl (whose measured phonon we took from memory), and holes, edges of d or f bands and compounds of Pb, Bi or Po weren't tested."}, "notes": ["Masses are in electron masses, at the polar phonons' energy from each band edge, and α is the Fröhlich coupling. The model leaves out short-range forces, which can trap a carrier whatever its α.", "The remaining notes are on the crystal's structure and ground state.", "The gap in r²SCAN is typically 20 to 30% too narrow, by our tests."], "caution": "Some of these results are doubtful; see the notes after them.", "structure": {"cell": {"a": 9.674, "b": 5.446, "c": 6.64, "beta": 119.52}, "sites": [["Ba", "4i", 0.2115, 0, 0.6843], ["Ca", "2a", 0, 0, 0], ["B", "4i", 0.4371, 0, 0.2449], ["O", "4i", 0.2771, 0, 0.1763], ["O", "8j", 0.0176, 0.2805, 0.2733]], "relaxed_in": "r²SCAN", "starting_structure": "a measured one from the Crystallography Open Database"}, "values": {"electron_frohlich_coupling": 3.57, "electron_polaron_binding_meV": 188, "electron_polaron_mass_m_e": 2.0, "hole_frohlich_coupling": 7.79, "hole_polaron_binding_meV": null, "hole_polaron_mass_m_e": null, "mean_longitudinal_polar_phonon_meV": 50}, "ground_state": {"method": "r²SCAN", "program": "dft", "energy_above_hull_meV_per_atom": 0, "magnetic_order": "none"}, "notes_on_the_results": {"notes": ["ε∞ is 3.22 and ε₀ is 11.8, and 1/ε∞ − 1/ε₀, as a mean over directions, is 0.226. The longitudinal polar modes that screen most lie between 23 and 161 meV. One mean stands for them only roughly.", "Electrons, at Γ: the conductivity mass is 0.80, and α uses ⟨√m⟩² = 0.84. Summed over the polar modes, α is 3.57, and with a mean phonon of 50 meV the length √(ħ/2mω) is 9.5 Å. The polaron is bound by 188 meV, and its mass is 2.0.", "Holes, at Γ: the conductivity mass is 2.9, and α uses ⟨√m⟩² = 3.7. Summed over the polar modes, α is 7.79, and with a mean phonon of 48 meV the length √(ħ/2mω) is 4.6 Å. The polaron is bound by 449 meV, and its mass is 290. With the band's anisotropy, the coupling is taken to add to the polaron's mass as α = 9.79 would in a round band. By direction and band, the masses run from about 1.5 to 19 or more, so one mass stands for them only roughly. The polaron's binding and mass count as no value, since so strongly coupled a carrier may well trap itself and hop, which a large polaron's model doesn't describe."]}, "run_times": {"this_property": ["r²SCAN DFPT Γ-point phonons, permittivity and Born charges with their ground state (11 atoms, 60 k-points, 60-point k-mesh for the density and further k-points of its own for the field's response): 18 s on 16 vCPUs (AMD EPYC).", "r²SCAN single point with band energies (11 atoms, 60 k-points, bands at 105 k-points): 12 s on 4 vCPUs (AMD EPYC).", "Together these used 5.6 vCPU-minutes."]}}